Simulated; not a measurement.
{"formula": "Na2TlSb", "space_group": "Fm-3m", "property": "orbital make-up of the electronic states", "method": {"name": "r²SCAN+rVV10, with Löwdin's projections of the states", "program": "our DFT code", "known_error": "In our tests on 61 crystals, our DFT code and VASP agreed within 0.05 eV on a centre and 1 point on a share nine times in ten, but another choice of orbitals often changes a share by 10 to 60% of itself, and typically moves a centre by 0.1 eV, or by 0.3 for an early metal's d and 0.7 for a metal's p."}, "notes": ["Our DFT code projects the states on free atoms' orbitals, made orthogonal by Löwdin's method, and our own script averages over energy, so counts and shares are approximate.", "A shell's centre is the mean energy of the middle 80% of its filled states, over all its element's atoms, and its marks are the means around their 10% and 90% points. Its count includes its share of the bonds, so a formally empty shell has one too.", "Energies are from the valence-band top, and states are counted down to −17 eV. A shell may have gaps between its marks, so its centre is a mean and needn't be a level. Weight in a distant band can pull a mark far out, and the centre too.", "The shares of the highest filled and the lowest empty state are means over any states that are degenerate with them. Those within 0.3 eV can differ, since a flatter band nearby can outweigh that state.", "The rest of the states lies in shells that aren't named, such as most elements' outer s, or in no orbital, as between the atoms. Most metals' empty p shells aren't projected on, so their neighbours' counts and shares take in part of that weight.", "These states are calculated without spin–orbit coupling, which would split Sb 5p and Tl 6p, and could mix or swap the make-up of the band edges.", "The remaining notes are on the crystal's structure and ground state.", "The ground state's two gaps alone don't show whether spin–orbit coupling has inverted the bands.", "Without spin–orbit coupling, a narrow gap in r²SCAN+rVV10 of a compound of Sb, Te, Hg or Tl can be too wide as well as too narrow.", "With spin–orbit coupling a gap in r²SCAN+rVV10 is usually too narrow, unless the bands are inverted, so it needn't be nearer the real one than the gap without."], "values": {"filled_shells": {"Tl 6s": {"electrons_per_atom": 1.8, "centre_eV": -5.77, "lower_mark_eV": -6.8, "upper_mark_eV": -1.8}, "Tl 6p": {"electrons_per_atom": 1.6, "centre_eV": null, "lower_mark_eV": null, "upper_mark_eV": -0.6}, "Sb 5s": {"electrons_per_atom": 1.7, "centre_eV": -8.11, "lower_mark_eV": -8.7, "upper_mark_eV": -5.6}, "Sb 5p": {"electrons_per_atom": 4.1, "centre_eV": -1.1, "lower_mark_eV": -2.9, "upper_mark_eV": -0.2}}, "shares_within_0.3_eV_of_the_valence_band_top_percent": {"Sb 5p": 76, "Tl 6s": 12, "Tl 6p": 6, "Sb 5s": 1, "the rest": 5}, "shares_within_0.3_eV_of_the_conduction_band_bottom_percent": {"Tl 6p": 54, "Sb 5s": 20, "Sb 5p": 8, "Tl 6s": 1, "the rest": 17}, "shares_of_the_highest_filled_state_percent": {"Sb 5p": 79, "Tl 6s": 16, "the rest": 5}, "shares_of_the_lowest_empty_state_percent": {"Tl 6p": 55, "Sb 5s": 25, "the rest": 20}}, "structure": {"cell": {"a": 7.487}, "sites": [["Na", "8c", 0.25, 0.25, 0.25], ["Tl", "4a", 0, 0, 0], ["Sb", "4b", 0.5, 0.5, 0.5]], "relaxed_in": "r²SCAN+rVV10", "starting_structure": "a calculated one from the Materials Project"}, "ground_state": {"method": "r²SCAN+rVV10", "program": "our DFT code", "energy_above_hull_meV_per_atom": 10, "magnetic_order": "none"}, "notes_on_the_results": {"notes": ["Part of Tl 6p lies far down, among the s bands, which pull its lower mark down to −6.0 eV, and can pull its centre too, which comes out at −1.75 eV, so neither is given as a value.", "The remaining notes are on the crystal's structure and ground state.", "The crystal lies 10 meV per atom above another structure of this formula, one from OQMD in space group Pmmn."]}, "run_times": {"this_property": ["Our DFT code, r²SCAN+rVV10 single point with density of states (4 atoms, 7×7×7 k-mesh, 13×13×13 k-mesh for the density of states): 9 s on 4 vCPUs (Intel Xeon)."]}}